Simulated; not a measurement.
{"formula": "Cr3Mn", "space_group": "P4/mmm", "property": "optical response and colour of a metal", "method": {"name": "r²SCAN", "program": "dft", "known_error": "In our tests on 21 metals, its reflectance near 633 nm missed the measured one by 4 percentage points in the median, but by 19 to 28 in copper, TiN and AuAl₂, and in an earlier test by 38 in VN."}, "notes": ["The spectrum is that of independent particles, without local fields or spin–orbit coupling. The free electrons' damping isn't calculated, but taken as 0.1 eV. The transitions between bands are smeared by 0.1 eV, and their lifetimes, which would smooth peaks and dips, are left out.", "A reflectance is a flat surface's at normal incidence, and the colour is that of its mirror reflection in daylight. They and ε are means over polarisations. The film is free-standing and has that mean ε, and the sunlight is AM1.5G. The sphere is far smaller than the wavelength, and a value for a range is a mean over photon energy. The dip is the lowest clear local minimum from 390 to 750 nm, and its place is only rough.", "These are the figures of the magnetic order that is given, and can change much with that order. The plasma energy and colour can be far off if the moments are false.", "The lowest plasmon is taken as the first energy at which ε₁ rises through zero with an ε₂ under 2, or under 5 if that zero is sharp. The strongest peak of energy loss can lie far higher. Over 8 eV ε₁ often grazes zero, so the plasmon can be many eV wide, and another zero could have counted. Its energy hasn't been tested against measurement.", "The remaining notes are on the crystal's structure and ground state.", "r²SCAN puts the magnetic metals Cr, Fe and Co too low in energy beside many of their compounds, so one that has been made can seem unstable, most of all where that element is among its competing phases.", "r²SCAN can give a metal moments that are too large, or that the real one lacks, and can choose the wrong order.", "r²SCAN's large moments on Cr made several metals' volumes over 5% too large in our tests."], "structure": {"cell": {"a": 2.99, "c": 6.034}, "sites": [["Cr", "1a", 0, 0, 0], ["Cr", "2h", 0.5, 0.5, 0.2473], ["Mn", "1b", 0, 0, 0.5]], "relaxed_in": "r²SCAN", "starting_structure": "a calculated one from the Alexandria database"}, "values": {"unscreened_plasma_energy_of_free_electrons_eV": 3.63, "least_unscreened_plasma_energy_over_polarisations_eV": 3.23, "polarisation_of_plasmon_and_onset": "along c", "lowest_plasmon_eV": 15.58, "interband_onset_eV": null, "reflectance_percent": {"450 nm": 45, "550 nm": 42, "633 nm": 44, "650 nm": 45}, "permittivity_at_633_nm": {"ε1": 6.7, "ε2": 15}, "dip_in_reflectance": {"wavelength_nm": 570, "reflectance_percent": 41}, "interband_ε2": {"0.5 eV": 22, "0.75 eV": 16, "1 eV": 20, "1.25 eV": 20, "1.5 eV": 23, "2 eV": 14, "3 eV": 18, "5 eV": 11}, "colour_CIELAB": {"L*": 71, "a*": 2, "b*": -3, "C*": 4}, "sunlight_absorbed_by_an_opaque_piece_percent": 51, "daylight_through_a_10_nm_film_percent": 30, "width_of_hyperbolic_range_eV": 0.0, "absorption_of_a_small_sphere_in_water_um2_per_um3": {"400 to 700 nm": 9.3, "700 to 1350 nm": 5.0}, "mean_interband_ε2_from_800_to_2500_nm": 20}, "ground_state": {"method": "r²SCAN", "program": "dft", "energy_above_hull_meV_per_atom": 23, "magnetic_order": "ferrimagnetic"}, "notes_on_the_results": {"notes": ["The free electrons' plasma energy is 3.63 eV (3.2 across c and 4.3 along c). The plasmon is given for light polarised along c, where the crystal conducts best. That polarisation's ε₁ first rises through zero at 0.92 eV, but with an ε₂ of 19 that is too damped to count as a plasmon. The lowest zero that is sharp, or has little loss, is the plasmon at 15.58 eV.", "Up to 8 eV, the mean ε₂ of the transitions between bands has local peaks of 24 at 1.5 eV, 26 at 3.7 eV and 3.6 at 7.6 eV. For light polarised along c, the ε₂ of the transitions between bands is already over 1 at 0.3 eV, the lowest energy that is looked at, so no onset is given. A clear window, in which it stays under 1 just above the plasmon, is looked for only where the plasmon lies under 5 eV.", "At 633 nm, depending on the polarisation, it reflects 45% across c and 40% along c, a contrast of 6 points by the unrounded values.", "The absorption of a small sphere of it in water has no strong, clear peak between 0.5 and 5 eV, but rises to 37 μm² per μm³ by 5 eV. The sphere's plasmon needs ε₁ near −3.5 and a small ε₂.", "From 0.63 eV to 0.91 eV, ε₁ is negative for one polarisation and positive for another. But to count as hyperbolic it has to be larger in size than ε₂ in both, and no such range is 0.05 eV wide. Within that stretch it comes nearest at 0.78 eV, where ε is 10 + 20i across c and −9.2 + 18i along c."]}, "run_times": {"this_property": ["r²SCAN single point with independent-particle optics (4 atoms, 3,872 k-points, 968-point k-mesh for the optics, 69 bands, k·p interpolation between the k-points, spin-polarised): 1.7 min on 4 vCPUs (AMD EPYC)."]}}